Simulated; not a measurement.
{"formula": "Na2Fe(HPO3)2", "space_group": "Pnma", "property": "altermagnetism and spin splitting", "method": {"name": "r²SCAN+U (U = 2.5 eV on Fe)", "program": "dft", "known_error": "Its classing of a given order agreed with a second analysis for all 137 antiferromagnets in our tests, so it is as sure as the calculated order and structure."}, "notes": ["These values belong to the calculated collinear order, which may well not be the real one, and another order would have others.", "In the calculated order, spins are opposed in half of the Fe–Fe pairs at 5.39 Å and in all at 5.47 Å. The real crystal's pattern can be another.", "The remaining notes are on the crystal's structure and ground state.", "In our tests on oxides, the gap in r²SCAN with a U missed measured ones by 0.5 eV on average, and was about as often too wide as too narrow.", "r²SCAN+U can choose the wrong magnetic order, or give one to a crystal that really has none."], "structure": {"cell": {"a": 12.046, "b": 5.466, "c": 9.208}, "sites": [["Na", "4c", 0.0953, 0.25, 0.2289], ["Na", "4c", 0.2199, 0.25, 0.8241], ["Fe", "4c", 0.3377, 0.25, 0.1365], ["H", "4c", 0.0775, 0.25, 0.4982], ["H", "4c", 0.4323, 0.25, 0.4902], ["P", "4c", 0.0161, 0.25, 0.6274], ["P", "4c", 0.3159, 0.25, 0.5047], ["O", "4c", 0.2661, 0.25, 0.3526], ["O", "4c", 0.3942, 0.25, 0.9151], ["O", "8d", 0.0517, 0.0211, 0.7113], ["O", "8d", 0.2119, 0.5176, 0.0899]], "relaxed_in": "r²SCAN+U (U = 2.5 eV on Fe)", "starting_structure": "a measured one from the Crystallography Open Database"}, "values": {"is_altermagnet": false, "largest_spin_moment_within_a_sphere_μB": 3.5, "best_other_order_less_best_altermagnet_meV_per_magnetic_atom": -2.9}, "ground_state": {"method": "r²SCAN+U", "program": "dft", "energy_above_hull_meV_per_atom": 0, "magnetic_order": "antiferromagnetic"}, "notes_on_the_results": {"notes": ["It isn't an altermagnet, since a translation takes one spin's atoms to the other's, which makes the two spins' bands the same at every k-point. Of the orders that were searched, the best altermagnet lies 2.9 meV per Fe higher. That compares the best order of each sort on the structure and k-points of the search's rougher runs, and so leaves out what each gains by relaxing."]}}